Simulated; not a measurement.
{"material": "amorphous Zr₀.₆Ti₀.₄O₂ on monolayer MoS₂", "family": "amorphous insulators on monolayer channels", "design": {"channel": "MoS2", "host": "Zr", "guest": "Ti", "share": 0.4, "nitrogen": 0}, "what": "one cell of amorphous Zr₀.₆Ti₀.₄O₂", "formula": "Ti14Zr21O70", "method": "Quenched from the melt with the learned potential PET-MAD, which also gave the vibrations, and relaxed with its cell in r²SCAN (our DFT code). The gap with vibrations is from one snapshot, so its difference from the gap at rest is noisy. A gap is at Γ. It passes over one filled level for every 20 anions, and up to as many empty ones that are spread over fewer than ten atoms. The optical permittivity is from r²SCAN in VASP.", "check_against_measurements": {"summary": "This method failed its check, against 20 barriers for holes by photoemission on MoS₂ and WS₂ of one or more layers. A change of insulator was 1.31 eV off (root mean square), where 0.5 was allowed and predicting no change gives 1.28. The values were 1.0 eV off, and the worst, one each of TiO₂ and ZnO, 2.5 eV. Three changes of channel on silica were 0.95 eV off, against 0.57. Six conduction edges by internal photoemission were from 0.4 eV too low to 1.4 eV too high. These figures are from before hydrogen was tethered to the anions in the melt. The channel's gap, which the barrier for electrons subtracts, is unchecked, as are the density, the permittivity and the bonds.", "properties": {}}, "caveats": ["By our own rule, a cell is partly crystallised if its cations' strongest Bragg peak is over half a perfect crystal's. Glassy ones have 0.15 to 0.4 of it, and some lie between.", "The hybrid's gaps of these glasses can miss those of real films by about 2 eV either way. Silica's is 9.9 eV against a measured 8.9 (Afanas'ev and Stesmans, 2000)."], "quench_ps": 13.8, "partly_crystallised": false, "density_g_cm3": 4.151, "optical_permittivity_zz": 4.268, "gap_ev": {"r2scan": 3.656, "hse06": 4.584, "dielectric_dependent_pbe0": 5.202, "dielectric_dependent_pbe0_with_vibrations": 5.143}, "cations": {"Ti": {"anions_around": 5.214, "median_bond_angstrom": 1.918}, "Zr": {"anions_around": 6.333, "median_bond_angstrom": 2.132}}, "largest_force_left_ev_angstrom": 0.035, "structure_from_learned_potential": {"lattice_angstrom": [[11.351, 0.0, 0.0], [0.0, 11.351, 0.0], [0.0, 0.0, 11.351]], "sites_fractional": [["O", 0.3654, 0.2089, 0.3555], ["Ti", 0.4554, 0.4592, 0.6616], ["Zr", 0.0786, 0.7413, 0.3259], ["O", 0.8531, 0.5172, 0.9145], ["Ti", 0.488, 0.4742, 0.1149], ["Ti", 0.8651, 0.0075, 0.3035], ["O", 0.5682, 0.0696, 0.5289], ["O", 0.2159, 0.7511, 0.6986], ["O", 0.3379, 0.5333, 0.1219], ["O", 0.3418, 0.4499, 0.7785], ["O", 0.1231, 0.5632, 0.3221], ["O", 0.7033, 0.3331, 0.9265], ["O", 0.4877, 0.8358, 0.1128], ["Zr", 0.4089, 0.1866, 0.1778], ["O", 0.0521, 0.2906, 0.1201], ["Zr", 0.0516, 0.0523, 0.7318], ["Ti", 0.7157, 0.1465, 0.1127], ["Zr", 0.2861, 0.4445, 0.9548], ["Ti", 0.6479, 0.7796, 0.7369], ["Ti", 0.8426, 0.7322, 0.1824], ["O", 0.8361, 0.345, 0.3927], ["O", 0.4493, 0.0039, 0.7646], ["O", 0.9064, 0.4353, 0.1704], ["O", 0.5017, 0.7345, 0.7359], ["O", 0.3232, 0.8944, 0.9278], ["Ti", 0.8765, 0.6941, 0.8783], ["Zr", 0.3601, 0.8349, 0.7623], ["O", 0.4685, 0.4123, 0.9741], ["O", 0.1196, 0.2897, 0.3329], ["Zr", 0.1563, 0.1789, 0.0381], ["O", 0.2283, 0.9847, 0.7225], ["O", 0.8009, 0.6239, 0.2824], ["O", 0.2405, 0.2672, 0.893], ["O", 0.2014, 0.075, 0.1876], ["O", 0.3402, 0.0963, 0.0264], ["Zr", 0.9763, 0.4275, 0.0039], ["O", 0.9141, 0.8609, 0.2688], ["Zr", 0.3134, 0.0898, 0.8458], ["Zr", 0.9372, 0.2651, 0.2609], ["O", 0.2788, 0.3065, 0.112], ["O", 0.8011, 0.5389, 0.5562], ["O", 0.0379, 0.9317, 0.6096], ["O", 0.5504, 0.6361, 0.9816], ["Zr", 0.1237, 0.6156, 0.7677], ["Zr", 0.7426, 0.4559, 0.2562], ["O", 0.3202, 0.3753, 0.5561], ["O", 0.344, 0.1985, 0.7025], ["O", 0.1261, 0.0658, 0.9049], ["O", 0.6521, 0.4982, 0.1121], ["Zr", 0.2105, 0.336, 0.6995], ["O", 0.0345, 0.6802, 0.9288], ["O", 0.731, 0.658, 0.8003], ["O", 0.4044, 0.5815, 0.5648], ["O", 0.7963, 0.9997, 0.4532], ["O", 0.1315, 0.5018, 0.0731], ["Zr", 0.3295, 0.9198, 0.1019], ["O", 0.7498, 0.0954, 0.9505], ["Ti", 0.149, 0.6691, 0.0492], ["Zr", 0.4071, 0.0628, 0.5953], ["O", 0.4312, 0.0064, 0.2348], ["O", 0.6184, 0.4381, 0.3844], ["O", 0.0067, 0.6927, 0.1567], ["Zr", 0.6633, 0.5019, 0.9066], ["O", 0.2491, 0.0591, 0.5027], ["O", 0.2477, 0.6327, 0.9189], ["O", 0.8766, 0.8571, 0.857], ["O", 0.0916, 0.2096, 0.6711], ["O", 0.6886, 0.8111, 0.1799], ["O", 0.9834, 0.1098, 0.3647], ["O", 0.6446, 0.8598, 0.8993], ["Ti", 0.5757, 0.918, 0.25], ["Zr", 0.194, 0.4295, 0.2395], ["Zr", 0.8149, 0.2402, 0.8331], ["O", 0.3268, 0.4768, 0.3573], ["O", 0.6835, 0.946, 0.7017], ["O", 0.5617, 0.1581, 0.0955], ["O", 0.2145, 0.7124, 0.4611], ["O", 0.8738, 0.0766, 0.7639], ["O", 0.7908, 0.7081, 0.0237], ["O", 0.9542, 0.6666, 0.7168], ["O", 0.7885, 0.2998, 0.6724], ["O", 0.1386, 0.9098, 0.3716], ["O", 0.5445, 0.3479, 0.5684], ["Zr", 0.7288, 0.3846, 0.5346], ["Ti", 0.619, 0.7673, 0.0294], ["Ti", 0.6707, 0.9452, 0.5233], ["Zr", 0.1937, 0.8798, 0.5456], ["O", 0.8887, 0.1088, 0.1706], ["O", 0.5847, 0.4843, 0.7497], ["O", 0.9649, 0.7172, 0.4602], ["O", 0.2161, 0.7849, 0.1438], ["O", 0.1181, 0.4503, 0.8441], ["O", 0.1551, 0.5132, 0.6177], ["Ti", 0.7697, 0.9733, 0.8406], ["Ti", 0.8648, 0.6803, 0.575], ["O", 0.4845, 0.3503, 0.2219], ["O", 0.3764, 0.8858, 0.5827], ["Ti", 0.2613, 0.5577, 0.4952], ["O", 0.7275, 0.7745, 0.5839], ["Zr", 0.1646, 0.1078, 0.3589], ["Zr", 0.4482, 0.3576, 0.4104], ["O", 0.5883, 0.872, 0.3973], ["O", 0.7505, 0.2791, 0.1908], ["O", 0.9628, 0.277, 0.9137], ["O", 0.6973, 0.0307, 0.239]]}, "structure_after_r2scan": {"lattice_angstrom": [[11.702, -0.058, 0.208], [-0.058, 11.325, 0.176], [0.208, 0.176, 11.193]], "sites_fractional": [["O", 0.4116, 0.2068, 0.3892], ["Ti", 0.4616, 0.4809, 0.6659], ["Zr", 0.0639, 0.7457, 0.3308], ["O", 0.8378, 0.5099, 0.9324], ["Ti", 0.4841, 0.491, 0.1093], ["Ti", 0.8467, 0.0047, 0.3121], ["O", 0.5674, 0.07, 0.5328], ["O", 0.22, 0.7528, 0.6994], ["O", 0.3325, 0.5364, 0.1208], ["O", 0.3431, 0.4639, 0.7806], ["O", 0.1357, 0.5953, 0.253], ["O", 0.6816, 0.3286, 0.8824], ["O", 0.4903, 0.8403, 0.1258], ["Zr", 0.4194, 0.1902, 0.1892], ["O", 0.0276, 0.258, 0.071], ["Zr", 0.0669, 0.0579, 0.7398], ["Ti", 0.7184, 0.1412, 0.1091], ["Zr", 0.2864, 0.45, 0.9562], ["Ti", 0.6557, 0.7764, 0.7465], ["Ti", 0.8337, 0.7395, 0.1891], ["O", 0.8343, 0.3354, 0.3703], ["O", 0.4496, 0.0105, 0.7442], ["O", 0.9248, 0.4332, 0.165], ["O", 0.5091, 0.7543, 0.7341], ["O", 0.3385, 0.9013, 0.9239], ["Ti", 0.8766, 0.6764, 0.8923], ["Zr", 0.3649, 0.8441, 0.7529], ["O", 0.4661, 0.4194, 0.9757], ["O", 0.1132, 0.281, 0.3011], ["Zr", 0.1725, 0.176, 0.0447], ["O", 0.236, 0.9895, 0.7212], ["O", 0.7973, 0.6166, 0.2802], ["O", 0.2555, 0.2701, 0.8934], ["O", 0.2022, 0.0619, 0.1897], ["O", 0.3551, 0.0992, 0.0304], ["Zr", 0.9824, 0.4241, 0.9831], ["O", 0.8997, 0.8586, 0.2911], ["Zr", 0.327, 0.092, 0.8432], ["Zr", 0.9365, 0.2573, 0.2367], ["O", 0.2803, 0.3017, 0.1224], ["O", 0.8029, 0.5212, 0.5715], ["O", 0.0486, 0.9353, 0.6195], ["O", 0.5471, 0.6362, 0.0089], ["Zr", 0.1259, 0.6172, 0.7792], ["Zr", 0.7554, 0.4492, 0.2359], ["O", 0.3335, 0.395, 0.5634], ["O", 0.3451, 0.2026, 0.6911], ["O", 0.1439, 0.0692, 0.909], ["O", 0.6486, 0.4763, 0.1046], ["Zr", 0.2202, 0.3408, 0.7054], ["O", 0.0213, 0.6302, 0.9468], ["O", 0.7354, 0.6529, 0.8108], ["O", 0.4105, 0.6058, 0.5675], ["O", 0.7871, 0.0063, 0.4667], ["O", 0.1363, 0.4748, 0.0709], ["Zr", 0.3357, 0.9199, 0.102], ["O", 0.7455, 0.0911, 0.9489], ["Ti", 0.1373, 0.6563, 0.0824], ["Zr", 0.3982, 0.0769, 0.5706], ["O", 0.4294, 0.0094, 0.2455], ["O", 0.6284, 0.4223, 0.3665], ["O", 0.9959, 0.7207, 0.1541], ["Zr", 0.6598, 0.4941, 0.9106], ["O", 0.2382, 0.0624, 0.4883], ["O", 0.2322, 0.6329, 0.9277], ["O", 0.8807, 0.8443, 0.8719], ["O", 0.1054, 0.2151, 0.6722], ["O", 0.6875, 0.8209, 0.1894], ["O", 0.9673, 0.1064, 0.3588], ["O", 0.6513, 0.8557, 0.9086], ["Ti", 0.5692, 0.9218, 0.2634], ["Zr", 0.2072, 0.4321, 0.2365], ["Zr", 0.8015, 0.2312, 0.8093], ["O", 0.311, 0.4858, 0.3677], ["O", 0.6983, 0.9431, 0.7097], ["O", 0.5666, 0.1754, 0.109], ["O", 0.1993, 0.7081, 0.4566], ["O", 0.8916, 0.0686, 0.7757], ["O", 0.7827, 0.7042, 0.0373], ["O", 0.9564, 0.6583, 0.7293], ["O", 0.7735, 0.259, 0.6382], ["O", 0.1218, 0.9076, 0.3742], ["O", 0.5515, 0.3751, 0.5715], ["Zr", 0.7298, 0.3753, 0.5188], ["Ti", 0.62, 0.7691, 0.0447], ["Ti", 0.6623, 0.9483, 0.5353], ["Zr", 0.1934, 0.8776, 0.5474], ["O", 0.8729, 0.0939, 0.1683], ["O", 0.572, 0.5177, 0.7593], ["O", 0.9591, 0.6952, 0.4679], ["O", 0.215, 0.7903, 0.131], ["O", 0.125, 0.4424, 0.8441], ["O", 0.1631, 0.5171, 0.6268], ["Ti", 0.7847, 0.964, 0.8467], ["Ti", 0.8613, 0.6649, 0.5916], ["O", 0.4621, 0.3682, 0.2273], ["O", 0.3695, 0.8954, 0.5677], ["Ti", 0.2733, 0.5687, 0.5104], ["O", 0.7346, 0.7654, 0.594], ["Zr", 0.1383, 0.092, 0.3544], ["Zr", 0.4544, 0.3723, 0.4152], ["O", 0.5859, 0.8687, 0.411], ["O", 0.771, 0.2817, 0.1495], ["O", 0.9342, 0.3069, 0.864], ["O", 0.6843, 0.0379, 0.2519]]}, "run_times": ["r²SCAN and HSE06 on the channel in our DFT code, 2 runs (3 to 12 atoms): 8 to 30 s each on 16 vCPUs (AMD EPYC, Intel Xeon).", "melt, quench and vibrations of the glass with PET-MAD, 6 runs (105 atoms): 2,204 to 2,506 s each on 4 vCPUs (AMD EPYC).", "r²SCAN relaxation of the glass in our DFT code, 6 runs (105 atoms): 229 to 558 s each on 16 vCPUs (AMD EPYC).", "levels of the glass in our DFT code, once with HSE06 and twice with dielectric-dependent PBE0, 6 runs (105 atoms): 241 to 384 s each on 16 vCPUs (AMD EPYC).", "melt and quench of the film with PET-MAD, 16 runs (123 atoms): 2,010 to 2,421 s each on 4 vCPUs (AMD EPYC).", "relaxation of the sheet on the film with PET-MAD and D3, 16 runs (159 atoms): 351 to 677 s each on 4 vCPUs (AMD EPYC, Intel Xeon).", "r²SCAN+rVV10 relaxation of the stack in our DFT code, 16 runs (159 atoms): 66 to 162 s each on 16 vCPUs (AMD EPYC, Intel Xeon)."]}